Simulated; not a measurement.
{"formula": "MgRh4Zn2Sn", "space_group": "P4/mmm", "property": "Mössbauer parameters", "of": {"nucleus": "119Sn"}, "method": {"name": "r²SCAN", "program": "dft", "known_error": "In our tests its isomer shifts missed 27 measured ones by 0.12 mm/s on average, and its splittings were typically a quarter off, and too large for tin(II)."}, "notes": ["The parameters are for atoms at rest. Velocities are for the γ ray of 23.87 keV. The splitting has the sign of eQVzz, for the excited level's tabulated quadrupole moment Q of −132 mb (Stone, IAEA, INDC(NDS)-0833, 2021).", "The isomer shift is against CaSnO₃ or SnO₂, from the density at the nucleus by a straight line that is fitted to the measured shifts of 27 sites. How well it ranks similar crystals hasn't been tested.", "Spin–orbit coupling is left out, which can move the gradients at and beside Sn. In our tests it moved some heavy elements' by next to nothing, and Bi's in Bi₂Se₃ by over half."], "structure": {"cell": {"a": 4.339, "c": 6.118}, "sites": [["Mg", "1a", 0, 0, 0], ["Rh", "4i", 0, 0.5, 0.2499], ["Zn", "1b", 0, 0, 0.5], ["Zn", "1c", 0.5, 0.5, 0], ["Sn", "1d", 0.5, 0.5, 0.5]], "relaxed_in": "r²SCAN", "starting_structure": "a calculated one from the Open Quantum Materials Database"}, "values": {"sites": {"Sn": {"isomer_shift_mm_per_s": 1.29, "quadrupole_splitting_mm_per_s": -0.12, "Vzz_1e21_V_per_m2": 1.39, "asymmetry": 0, "Vzz_axis": "along c"}}}, "ground_state": {"method": "r²SCAN", "program": "dft", "energy_above_hull_meV_per_atom": 13, "magnetic_order": "none"}, "notes_on_the_results": {"notes": ["By Löwdin's projections, Sn's valence shell holds 1.34 s and 2.93 p electrons, of which the p orbital along the axis of Vzz holds 0.96 electrons, and the two across it 0.99 each on average. These counts move charge from anions to cations, so they compare only between sites with like neighbours, and to about 0.03 electron. In our tests an imbalance of under 0.2 electron followed the gradient poorly. In a few test crystals an s electron was worth about +3.6 mm/s of shift, and a p electron −0.4."]}, "run_times": {"this_property": ["r²SCAN single point with electric field gradients (8 atoms, 3,528 k-points): 19 s on 16 vCPUs (AMD EPYC).", "r²SCAN single point with electric field gradients (8 atoms, 1,694 k-points): 24 s on 4 vCPUs (AMD EPYC).", "r²SCAN single point (8 atoms, 768 k-points): 23 s on 4 vCPUs (AMD EPYC).", "Together these used 8.2 vCPU-minutes."]}}